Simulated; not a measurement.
{"formula": "MgInGaF6", "space_group": "P312", "property": "effective masses", "method": {"name": "r²SCAN without spin–orbit coupling or phonons, as the bare bands' conductivity masses, averaged over each edge's carriers at 300 K", "program": "The DFT code and BoltzTraP2 26.3.1", "known_error": "In our tests against HSE06 with spin–orbit coupling, r²SCAN's mean masses were 8% off for the electrons of 12 semiconductors and 13% off for the holes of nine, which were mostly too light."}, "notes": ["A carrier's mass is the harmonic mean over directions.", "The distance to the next band is the least at one k-point, among the states within 0.1 eV of the edge.", "Coordinates of k are in the reciprocal axes of the conventional cell.", "The remaining notes are on the crystal's structure and ground state.", "The gap of a halide in r²SCAN is typically 25 to 35% too narrow, by our tests."], "values": {"electron_mass_mₑ": 0.8, "electron_masses_by_direction_mₑ": {"in the ab plane": 0.77, "along c": 0.89}, "electron_density_of_states_mass_mₑ": 1.9, "effective_density_of_conduction_states_at_300_K_per_cm3": 6.4e+19, "conduction_bottom_at": "A", "distance_to_the_next_conduction_band_eV": 1.36, "hole_mass_mₑ": 1.7, "hole_masses_by_direction_mₑ": {"in the ab plane": 2.0, "along c": 1.4}, "hole_density_of_states_mass_mₑ": 2.6, "effective_density_of_valence_states_at_300_K_per_cm3": 1.1e+20, "valence_top_at": "near k = (0.33, 0.33, 0.21)", "distance_to_the_next_valence_band_eV": "over 3"}, "structure": {"cell": {"a": 5.213, "c": 5.99}, "sites": [["Mg", "1a", 0, 0, 0], ["In", "1d", "1/3", "2/3", 0.5], ["Ga", "1e", "2/3", "1/3", 0], ["F", "6l", 0.3464, 0.0515, 0.823]], "relaxed_in": "r²SCAN", "starting_structure": "a calculated one from the Alexandria database"}, "ground_state": {"method": "r²SCAN", "program": "dft", "energy_above_hull_meV_per_atom": 34, "magnetic_order": "none"}, "notes_on_the_results": {"notes": ["Holes, whose edge lies at a point near k = (0.33, 0.33, 0.21): 1.98 mₑ in the ab plane and 1.42 along c, with a harmonic mean of 1.75. Their density-of-states mass, with all bands and valleys, is 2.63 mₑ. At the edge's own wavevector, the next band lies 3.37 eV lower. Among the states within 0.1 eV of the edge, that vertical distance falls to about 3.21 eV."]}, "run_times": {"this_property": ["r²SCAN single point with band energies, 2 runs (9 atoms, 81 k-points): 6 s (bands at 1 k-point) and 11 s (bands at 55 k-points) on 4 vCPUs (AMD EPYC).", "r²SCAN single point with band energies, 4 runs (9 atoms, 81 k-points): from 9 s (bands at 201 k-points) to 12 s (bands at 320 k-points) on 16 vCPUs (AMD EPYC), summing to 42 s.", "BoltzTraP2, band interpolation and Boltzmann transport (9 atoms, 2 bands, 459 irreducible k-points): 6 s on 4 vCPUs (AMD EPYC).", "Together these used 13 vCPU-minutes."]}}